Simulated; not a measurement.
{"formula": "Nb3AlN", "space_group": "Cmcm", "property": "plasma frequency and Fermi velocity", "method": {"name": "r²SCAN", "program": "The DFT code and BoltzTraP2 26.3.1", "known_error": "In our tests on 28 metals, its plasma frequencies missed the measured ones by 13% in the median and were mostly too high, most of all in the magnets Fe and FeSn, at 1.7 and 2.6 times the measured."}, "notes": ["BoltzTraP2 interpolated the bands from 648 irreducible k-points. The sums over the Fermi surface are at 300 K, without spin–orbit coupling. The plasma frequency is Drude's, unscreened. All electrons are taken to have one mean free path λ, which isn't calculated. Correlations that make electrons heavier are left out."], "structure": {"cell": {"a": 3.252, "b": 10.704, "c": 8.433}, "sites": [["Nb", "4c", 0, 0.0429, 0.25], ["Nb", "8f", 0, 0.3676, 0.0477], ["Al", "4c", 0, 0.7439, 0.25], ["N", "4a", 0, 0, 0]], "relaxed_in": "r²SCAN", "starting_structure": "a calculated one from the Open Quantum Materials Database"}, "values": {"plasma_frequency_eV": 3.93, "rms_fermi_velocity_1e5_m_per_s": 4.33, "resistivity_times_mean_free_path_1e-16_ohm_m2": 15.1, "lowest_plasma_frequency_eV": 3.1, "highest_plasma_frequency_eV": 5.06, "resistivity_times_mean_free_path_along_best_axis_1e-16_ohm_m2": 9.59, "resistivity_times_mean_free_path_along_worst_axis_1e-16_ohm_m2": 21.5}, "ground_state": {"method": "r²SCAN", "program": "dft", "energy_above_hull_meV_per_atom": 49, "magnetic_order": "none"}, "notes_on_the_results": {"notes": ["The plasma frequency is 5.06 eV along c, 3.34 along b and 3.10 along a, with a root mean square of 3.93. On their own k-mesh, these sums have 0.46 states per eV and atom at the Fermi level.", "The resistivity times λ is 9.59 × 10⁻¹⁶ Ω m² along c, 20.6 along b and 21.5 along a, with a harmonic mean of 15.1."]}, "run_times": {"this_property": ["r²SCAN single point with band energies, 5 runs (10 atoms, 288 k-points): from 8 s (bands at 114 k-points) to 15 s (bands at 648 k-points) on 16 vCPUs (AMD EPYC), summing to 54 s.", "BoltzTraP2, band interpolation and Boltzmann transport, 3 runs (10 atoms, 8 bands): from 4 s (114 irreducible k-points) to 5 s (648 irreducible k-points) on 4 vCPUs (AMD EPYC), summing to 13 s.", "Together these used 15 vCPU-minutes."]}}